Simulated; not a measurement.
{"pair": "B–Tc", "atomic_numbers": [5, 43], "series": ["Short-range repulsion between B and another atom", "Short-range repulsion between Tc and another atom"], "about": "The energy of two neutral atoms as they're pushed together, over that of the separate atoms in the same method. It sets how an ion scatters and slows in plasma etching, sputtering and implantation. Each value is that of the lowest electronic state found with the nuclei at rest. A real collision can be too fast to stay in that state, and can eject electrons, and in a solid the neighbours change the last few eV.", "method": "All-electron calculations in PySCF, spin-unrestricted, with scalar relativity (spin-free X2C), Gaussian nuclei, density fitting and no spin–orbit coupling. The basis is Dyall's uncontracted all-electron triple-zeta one, to which we added even-tempered diffuse functions, and d and f functions in its gaps. It has no counterpoise correction. Of the functionals, r²SCAN is the main one, and only ωB97M-V has a term for dispersion.", "search": "At each distance r²SCAN searched the spins and the numbers of filled σ, π, δ and φ orbitals, in the like double-zeta basis, with real orbitals and the symmetry C2v. It moved one electron at a time, tried the neighbouring distances' configurations and orbitals, and tried opposite spins on the two atoms. The other methods ranked up to twelve of its configurations within 2 eV of its lowest, in that basis. Its own lowest few and each of theirs were then run in the triple-zeta basis, where each method gives its lowest. They all start from r²SCAN's orbitals, so they can miss a state that it puts higher or lacks, as where Hartree–Fock would part the two spins further, or slide into another of the same symmetry. No solution's stability was tested, so one may be a saddle point, and too high. For each free atom, up to eight within 2 eV were run in every method. A d-block atom was also run from every high-spin filling of its s and d orbitals, and of their hybrids. Under about 100 eV, Hartree–Fock then made a like search of its own for the pair, and gives the lower of its two results. MP2 and CCSD(T) weren't run on that search's states. Since r²SCAN doesn't keep Tc's d⁵s², every method, with MP2 and CCSD(T), was also run under about 15 eV from the free atoms' Hartree–Fock orbitals, with Tc in that state and any spins opposed, and gives its lowest result.", "correlated_methods": "CCSD(T) is unrestricted MP2 in the triple-zeta basis, plus the difference between CCSD(T) and MP2 in the double-zeta one, without its highest empty orbitals. For the pair it's the lowest over the configurations that are lowest in r²SCAN, ωB97M-V or MP2. A run with an amplitude over 0.6 has broken down, and isn't counted, for the pair or for an atom. CCSD(T) also needs the same Hartree–Fock determinant in both bases. So under 100 eV it isn't given where a jump in the difference between their MP2 correlation energies suggests otherwise, as at about 0.2% of points. MP2 and CCSD(T) correlate the outer 30 of the 48 electrons, and are given only at distances where a gap still lies between those and the rest. In MP2 tests of four heavy pairs that freeze shallow shells, that raised the repulsion by up to 4% at 20 to 110 eV, and by up to 16% at a few eV.", "formulas": "ZBL, Kr–C and Molière aren't calculations of this pair. They're the general screened Coulomb formulas that simulators of sputtering and implantation use, with the last two on Firsov's screening length, as in SDTrimSP's manual (Mutzke et al., report IPP 2019-02).", "numerical_checks": "A sample of 89 pairs was searched again, about twice as widely. Atoms with open d shells are the hardest to search, and there is one such atom in 39 of those pairs, and two in 14. Of the sample's 1845 distances, the second search was over 0.05 eV lower at 5 (at worst by 0.08 eV, for Mg–La at 2.2 Å, or 4% of its energy of 2.11 eV), and the first at 4 (at worst by 0.12 eV, for Br–Zr at 2 Å, or 7.1% of its energy of -1.67 eV). At 24 test geometries of 12 pairs, a much finer grid, exact integrals on the same density, and dropping fewer nearly dependent functions each moved r²SCAN's repulsion by at most 0.004 eV, and at most 0.7%.", "lab_check": "This sort of pair hasn't been checked against measurements, which we have only for pairs of noble gases. Pairs of noble gases missed our check against 26 curves of 14 pairs, which were fitted to the scattering of fast beams between 1954 and 1974, and mostly come from one review (Leonas, Sov. Phys. Usp. 15, 266 (1973)). At the middles of those curves, from 0.4 to 78 eV, r²SCAN's closest approach is off by a mean 5.4% (the mark was 5%, the signed mean is +3.7% and the worst 13%), CCSD(T)'s by 5.4% and the ZBL formula's by 9.7%. In its changes between pairs, of a mean 0.61 Å, r²SCAN is off by 21% (the mark was a third), with the right sign in 219 of the 222 over 0.1 Å.", "doubts": ["Some of these results are doubtful; see the notes after them."], "free_atoms_in_r²SCAN": {"B": {"spin": 1, "highest_filled_level_eV": -4.58}, "Tc": {"spin": 5, "highest_filled_level_eV": -3.62}}, "energies_eV": [{"distance_Å": 0.125, "r²SCAN": 9915.9, "LDA": 9908.9, "PBE0": 9914.3, "ωB97M-V": 9915.8, "Hartree–Fock": 9921.1, "MP2": 9915.8, "CCSD(T)": 9917.2, "ZBL": 10171.0, "Kr–C": 10076.7, "Molière": 9648.8}, {"distance_Å": 0.15, "r²SCAN": 7166.5, "LDA": 7159.9, "PBE0": 7165.1, "ωB97M-V": 7166.4, "Hartree–Fock": 7171.6, "MP2": 7165.9, "CCSD(T)": 7167.4, "ZBL": 7381.6, "Kr–C": 7305.9, "Molière": 7007.5}, {"distance_Å": 0.2, "r²SCAN": 4204.4, "LDA": 4197.3, "PBE0": 4203.3, "ωB97M-V": 4204.6, "Hartree–Fock": 4211.1, "MP2": 4204.2, "CCSD(T)": 4205.8, "ZBL": 4271.9, "Kr–C": 4245.0, "Molière": 4099.7}, {"distance_Å": 0.25, "r²SCAN": 2720.4, "LDA": 2712.9, "PBE0": 2720.0, "ωB97M-V": 2721.3, "Hartree–Fock": 2730.2, "MP2": 2722.0, "CCSD(T)": 2723.7, "ZBL": 2683.4, "Kr–C": 2689.6, "Molière": 2636.5}, {"distance_Å": 0.3, "r²SCAN": 1815.6, "LDA": 1809.2, "PBE0": 1815.1, "ωB97M-V": 1815.9, "Hartree–Fock": 1823.9, "MP2": 1816.1, "CCSD(T)": 1817.8, "ZBL": 1780.6, "Kr–C": 1802.2, "Molière": 1808.3}, {"distance_Å": 0.35, "r²SCAN": 1239.3, "LDA": 1233.8, "PBE0": 1238.8, "ωB97M-V": 1239.3, "Hartree–Fock": 1246.1, "MP2": 1238.9, "CCSD(T)": 1240.5, "ZBL": 1230.3, "Kr–C": 1256.1, "Molière": 1298.3}, {"distance_Å": 0.4, "r²SCAN": 869.0, "LDA": 864.1, "PBE0": 868.6, "ωB97M-V": 869.0, "Hartree–Fock": 875.1, "MP2": 868.4, "CCSD(T)": 869.9, "ZBL": 877.3, "Kr–C": 901.8, "Molière": 963.8}, {"distance_Å": 0.45, "r²SCAN": 626.3, "LDA": 621.7, "PBE0": 625.9, "ωB97M-V": 626.3, "Hartree–Fock": 631.9, "MP2": 625.7, "CCSD(T)": 627.1, "ZBL": 641.7, "Kr–C": 662.8, "Molière": 733.4}, {"distance_Å": 0.5, "r²SCAN": 462.7, "LDA": 458.3, "PBE0": 462.4, "ωB97M-V": 462.8, "Hartree–Fock": 468.1, "MP2": 462.2, "CCSD(T)": 463.5, "ZBL": 479.4, "Kr–C": 496.6, "Molière": 568.5}, {"distance_Å": 0.6, "r²SCAN": 266.2, "LDA": 262.1, "PBE0": 265.9, "ωB97M-V": 266.2, "Hartree–Fock": 271.5, "MP2": 265.9, "CCSD(T)": 267.1, "ZBL": 281.3, "Kr–C": 292.0, "Molière": 355.5}, {"distance_Å": 0.7, "r²SCAN": 156.8, "LDA": 152.9, "PBE0": 156.4, "ωB97M-V": 156.6, "Hartree–Fock": 161.8, "MP2": 156.6, "CCSD(T)": 157.7, "ZBL": 173.8, "Kr–C": 180.3, "Molière": 230.5}, {"distance_Å": 0.8, "r²SCAN": 92.01, "LDA": 88.42, "PBE0": 91.51, "ωB97M-V": 91.69, "Hartree–Fock": 96.55, "MP2": 91.76, "CCSD(T)": 92.78, "ZBL": 111.6, "Kr–C": 115.6, "Molière": 153.1}, {"distance_Å": 0.9, "r²SCAN": 53.65, "LDA": 50.9, "PBE0": 53.53, "ωB97M-V": 53.78, "Hartree–Fock": 58.01, "MP2": 54.02, "CCSD(T)": 54.85, "ZBL": 73.77, "Kr–C": 76.4, "Molière": 103.5}, {"distance_Å": 1.0, "r²SCAN": 30.52, "LDA": 28.25, "PBE0": 30.41, "ωB97M-V": 30.59, "Hartree–Fock": 34.44, "MP2": 30.85, "CCSD(T)": 31.62, "ZBL": 49.94, "Kr–C": 51.68, "Molière": 70.84}, {"distance_Å": 1.1, "r²SCAN": 16.1, "LDA": 13.95, "PBE0": 15.84, "ωB97M-V": 15.85, "Hartree–Fock": 19.94, "MP2": 16.02, "CCSD(T)": 16.88, "ZBL": 34.48, "Kr–C": 35.6, "Molière": 49.01}, {"distance_Å": 1.2, "r²SCAN": 7.302, "LDA": 5.285, "PBE0": 7.069, "ωB97M-V": 7.068, "Hartree–Fock": 11.2, "MP2": 7.144, "CCSD(T)": 8.026, "ZBL": 24.2, "Kr–C": 24.89, "Molière": 34.2}, {"distance_Å": 1.3, "r²SCAN": 2.041, "LDA": 0.124, "PBE0": 1.853, "ωB97M-V": 1.858, "Hartree–Fock": 6.053, "MP2": 1.801, "CCSD(T)": 2.723, "ZBL": 17.25, "Kr–C": 17.61, "Molière": 24.03}, {"distance_Å": 1.4, "r²SCAN": -1.081, "LDA": -2.907, "PBE0": -1.205, "ωB97M-V": -1.173, "Hartree–Fock": 3.079, "MP2": -1.373, "CCSD(T)": -0.421, "ZBL": 12.46, "Kr–C": 12.58, "Molière": 16.98}, {"distance_Å": 1.5, "r²SCAN": -2.872, "LDA": -4.599, "PBE0": -2.917, "ωB97M-V": -2.835, "Hartree–Fock": 1.406, "MP2": -3.058, "CCSD(T)": -2.205, "ZBL": 9.111, "Kr–C": 9.055, "Molière": 12.07}], "closest_approach": {"about": "The turning point of a head-on collision with that energy in the centre-of-mass frame, by interpolating each method's energies.", "values": [{"energy_eV": 1, "distance_Å": {"r²SCAN": 1.328, "LDA": 1.279, "PBE0": 1.323, "ωB97M-V": 1.323, "MP2": 1.321, "CCSD(T)": 1.348, "ZBL": 2.324, "Kr–C": 2.211, "Molière": 2.262}, "formulas'_errors_in_%_of_r²SCAN's_distance": {"ZBL": 75.0, "Kr–C": 66.5, "Molière": 70.4}, "of_the_methods_but_Hartree–Fock": {"spread_in_%_of_r²SCAN's_distance": 5.2, "against_ZBL": "all stop the atoms closer together"}}, {"energy_eV": 3, "distance_Å": {"r²SCAN": 1.277, "LDA": 1.238, "PBE0": 1.273, "ωB97M-V": 1.273, "Hartree–Fock": 1.404, "MP2": 1.273, "CCSD(T)": 1.293, "ZBL": 1.887, "Kr–C": 1.849, "Molière": 1.92}, "formulas'_errors_in_%_of_r²SCAN's_distance": {"ZBL": 47.7, "Kr–C": 44.8, "Molière": 50.3}, "of_the_methods_but_Hartree–Fock": {"spread_in_%_of_r²SCAN's_distance": 4.3, "against_ZBL": "all stop the atoms closer together"}}, {"energy_eV": 10, "distance_Å": {"r²SCAN": 1.164, "LDA": 1.139, "PBE0": 1.161, "ωB97M-V": 1.161, "Hartree–Fock": 1.219, "MP2": 1.162, "CCSD(T)": 1.173, "ZBL": 1.47, "Kr–C": 1.47, "Molière": 1.556}, "formulas'_errors_in_%_of_r²SCAN's_distance": {"ZBL": 26.3, "Kr–C": 26.3, "Molière": 33.7}, "of_the_methods_but_Hartree–Fock": {"spread_in_%_of_r²SCAN's_distance": 2.9, "against_ZBL": "all stop the atoms closer together"}}, {"energy_eV": 30, "distance_Å": {"r²SCAN": 1.003, "LDA": 0.99, "PBE0": 1.002, "ωB97M-V": 1.003, "Hartree–Fock": 1.026, "MP2": 1.005, "CCSD(T)": 1.009, "ZBL": 1.139, "Kr–C": 1.147, "Molière": 1.237}, "formulas'_errors_in_%_of_r²SCAN's_distance": {"ZBL": 13.6, "Kr–C": 14.4, "Molière": 23.3}, "of_the_methods_but_Hartree–Fock": {"spread_in_%_of_r²SCAN's_distance": 1.9, "against_ZBL": "all stop the atoms closer together"}}, {"energy_eV": 100, "distance_Å": {"r²SCAN": 0.784, "LDA": 0.778, "PBE0": 0.783, "ωB97M-V": 0.784, "Hartree–Fock": 0.793, "MP2": 0.784, "CCSD(T)": 0.786, "ZBL": 0.826, "Kr–C": 0.834, "Molière": 0.909}, "formulas'_errors_in_%_of_r²SCAN's_distance": {"ZBL": 5.3, "Kr–C": 6.4, "Molière": 15.9}, "of_the_methods_but_Hartree–Fock": {"spread_in_%_of_r²SCAN's_distance": 1.0, "against_ZBL": "all stop the atoms closer together"}}, {"energy_eV": 300, "distance_Å": {"r²SCAN": 0.578, "LDA": 0.575, "PBE0": 0.578, "ωB97M-V": 0.578, "Hartree–Fock": 0.581, "MP2": 0.578, "CCSD(T)": 0.578, "ZBL": 0.587, "Kr–C": 0.595, "Molière": 0.638}, "formulas'_errors_in_%_of_r²SCAN's_distance": {"ZBL": 1.7, "Kr–C": 2.9, "Molière": 10.5}, "of_the_methods_but_Hartree–Fock": {"spread_in_%_of_r²SCAN's_distance": 0.5, "against_ZBL": "all stop the atoms closer together"}}, {"energy_eV": 1000, "distance_Å": {"r²SCAN": 0.3797, "LDA": 0.379, "PBE0": 0.3797, "ωB97M-V": 0.3798, "Hartree–Fock": 0.3806, "MP2": 0.3797, "CCSD(T)": 0.3799, "ZBL": 0.3801, "Kr–C": 0.384, "Molière": 0.3936}, "formulas'_errors_in_%_of_r²SCAN's_distance": {"ZBL": 0.1, "Kr–C": 1.1, "Molière": 3.6}, "of_the_methods_but_Hartree–Fock": {"spread_in_%_of_r²SCAN's_distance": 0.2, "against_ZBL": "all stop the atoms closer together"}}, {"energy_eV": 3000, "distance_Å": {"r²SCAN": 0.2383, "LDA": 0.238, "PBE0": 0.2383, "ωB97M-V": 0.2383, "Hartree–Fock": 0.2387, "MP2": 0.2383, "CCSD(T)": 0.2384, "ZBL": 0.2374, "Kr–C": 0.2374, "Molière": 0.2345}, "formulas'_errors_in_%_of_r²SCAN's_distance": {"ZBL": -0.4, "Kr–C": -0.4, "Molière": -1.6}, "of_the_methods_but_Hartree–Fock": {"spread_in_%_of_r²SCAN's_distance": 0.2, "against_ZBL": "all stop the atoms farther apart"}}]}, "momentum_transfer_cross_section": {"about": "The classical scattering integral of 1 − cos θ over the impact area, at that energy in the centre-of-mass frame, by our own quadrature. A calculated curve counts only where it's positive, so the pair's attraction is left out. The nuclear stopping is the energy that the moving atom loses to one at rest, integrated over the impact area, and so is that area times half its loss in a head-on collision. It's for the elements' mean masses, and leaves out electronic stopping.", "values": [{"energy_eV": 100, "area_Å²": {"r²SCAN": 2.31, "LDA": 2.27, "PBE0": 2.3, "ωB97M-V": 2.31, "MP2": 2.31, "CCSD(T)": 2.32, "ZBL": 2.64, "Kr–C": 2.69, "Molière": 3.19}, "formulas'_errors_in_%_of_r²SCAN's_area": {"ZBL": 14.3, "Kr–C": 16.8, "Molière": 38.1}, "nuclear_stopping": {"B on Tc": {"energy_in_the_laboratory_eV": 111, "eV_Å²": {"r²SCAN": 45.9, "ZBL": 52.4}}, "Tc on B": {"energy_in_the_laboratory_eV": 1006, "eV_Å²": {"r²SCAN": 415.0, "ZBL": 475.0}}}}, {"energy_eV": 300, "area_Å²": {"r²SCAN": 1.33, "LDA": 1.32, "PBE0": 1.33, "ωB97M-V": 1.33, "MP2": 1.33, "CCSD(T)": 1.34, "ZBL": 1.39, "Kr–C": 1.42, "Molière": 1.68}, "formulas'_errors_in_%_of_r²SCAN's_area": {"ZBL": 4.4, "Kr–C": 6.9, "Molière": 25.8}, "nuclear_stopping": {"B on Tc": {"energy_in_the_laboratory_eV": 333, "eV_Å²": {"r²SCAN": 79.5, "ZBL": 83.0}}, "Tc on B": {"energy_in_the_laboratory_eV": 3017, "eV_Å²": {"r²SCAN": 720.0, "ZBL": 751.0}}}}, {"energy_eV": 1000, "area_Å²": {"r²SCAN": 0.61, "LDA": 0.607, "PBE0": 0.61, "ωB97M-V": 0.61, "MP2": 0.61, "CCSD(T)": 0.611, "ZBL": 0.616, "Kr–C": 0.631, "Molière": 0.696}, "formulas'_errors_in_%_of_r²SCAN's_area": {"ZBL": 1.0, "Kr–C": 3.4, "Molière": 14.0}, "nuclear_stopping": {"B on Tc": {"energy_in_the_laboratory_eV": 1110, "eV_Å²": {"r²SCAN": 121.0, "ZBL": 123.0}}, "Tc on B": {"energy_in_the_laboratory_eV": 10057, "eV_Å²": {"r²SCAN": 1100.0, "ZBL": 1110.0}}}}, {"energy_eV": 3000, "area_Å²": {"r²SCAN": 0.263, "LDA": 0.262, "PBE0": 0.263, "ωB97M-V": 0.263, "MP2": 0.263, "CCSD(T)": 0.263, "ZBL": 0.259, "Kr–C": 0.262, "Molière": 0.266}, "formulas'_errors_in_%_of_r²SCAN's_area": {"ZBL": -1.4, "Kr–C": -0.3, "Molière": 1.2}, "nuclear_stopping": {"B on Tc": {"energy_in_the_laboratory_eV": 3331, "eV_Å²": {"r²SCAN": 157.0, "ZBL": 155.0}}, "Tc on B": {"energy_in_the_laboratory_eV": 30171, "eV_Å²": {"r²SCAN": 1420.0, "ZBL": 1400.0}}}}]}, "electronic_states": {"about": "In r²SCAN. The screening is the energy as a share of the bare nuclei's repulsion. The spin is the excess of electrons with one spin over those with the other, or 2S. Where S² is well over S(S + 1), the determinant mixes several spin states, and its spin needn't be the true ground state's. Other methods' spins are given where their lowest configuration's differs. A dipole is positive if the second atom's end is. The next configuration's energy is over the lowest's, and is given only where one that was run lies within 1 eV. It has to differ in its numbers of σ, π, δ or φ electrons, or of doubly filled orbitals.", "values": [{"distance_Å": 0.125, "screening": 0.4, "electrons": "20 σ, 20 π, 8 δ", "spin": 0, "S²": 0.0, "highest_filled_level_eV": -5.17, "dipole_D": 2.12, "starts_tried": 4}, {"distance_Å": 0.15, "screening": 0.347, "electrons": "20 σ, 20 π, 8 δ", "spin": 0, "S²": 0.0, "highest_filled_level_eV": -5.2, "dipole_D": 2.12, "starts_tried": 5}, {"distance_Å": 0.2, "screening": 0.272, "electrons": "20 σ, 20 π, 8 δ", "spin": 0, "S²": 0.0, "highest_filled_level_eV": -5.25, "dipole_D": 2.12, "starts_tried": 5}, {"distance_Å": 0.25, "screening": 0.22, "electrons": "20 σ, 20 π, 8 δ", "spin": 0, "S²": 0.0, "highest_filled_level_eV": -5.08, "dipole_D": 1.89, "starts_tried": 6}, {"distance_Å": 0.3, "screening": 0.176, "electrons": "20 σ, 20 π, 8 δ", "spin": 0, "S²": 0.0, "highest_filled_level_eV": -4.89, "dipole_D": 1.39, "starts_tried": 10}, {"distance_Å": 0.35, "screening": 0.14, "electrons": "20 σ, 20 π, 8 δ", "spin": 0, "S²": 0.0, "highest_filled_level_eV": -4.56, "dipole_D": 1.49, "starts_tried": 10}, {"distance_Å": 0.4, "screening": 0.112, "electrons": "20 σ, 20 π, 8 δ", "spin": 0, "S²": 0.0, "highest_filled_level_eV": -4.11, "dipole_D": 1.77, "starts_tried": 13}, {"distance_Å": 0.45, "screening": 0.091, "electrons": "20 σ, 20 π, 8 δ", "spin": 0, "S²": 0.0, "highest_filled_level_eV": -3.78, "dipole_D": 2.07, "starts_tried": 13}, {"distance_Å": 0.5, "screening": 0.0747, "electrons": "20 σ, 20 π, 8 δ", "spin": 0, "S²": 0.0, "highest_filled_level_eV": -3.53, "dipole_D": 2.37, "starts_tried": 13}, {"distance_Å": 0.6, "screening": 0.0516, "electrons": "20 σ, 20 π, 8 δ", "spin": 0, "S²": 0.0, "highest_filled_level_eV": -3.22, "dipole_D": 2.85, "starts_tried": 13}, {"distance_Å": 0.7, "screening": 0.0355, "electrons": "20 σ, 20 π, 8 δ", "spin": 0, "S²": 0.0, "highest_filled_level_eV": -3.06, "dipole_D": 3.08, "starts_tried": 13}, {"distance_Å": 0.8, "screening": 0.0238, "electrons": "20 σ, 20 π, 8 δ", "spin": 0, "S²": 0.0, "highest_filled_level_eV": -2.98, "dipole_D": 3.13, "spin_in_other_methods": {"Hartree–Fock": 2}, "next_configuration_eV": 0.7, "starts_tried": 14}, {"distance_Å": 0.9, "screening": 0.0156, "electrons": "21 σ, 20 π, 7 δ", "spin": 2, "S²": 2.01, "highest_filled_level_eV": -3.81, "dipole_D": 0.86, "spin_in_other_methods": {"LDA": 0, "MP2": 0}, "next_configuration_eV": 0.59, "starts_tried": 19}, {"distance_Å": 1.0, "screening": 0.00986, "electrons": "21 σ, 20 π, 7 δ", "spin": 2, "S²": 2.01, "highest_filled_level_eV": -3.7, "dipole_D": 2.71, "spin_in_other_methods": {"Hartree–Fock": 4}, "next_configuration_eV": 0.31, "starts_tried": 18}, {"distance_Å": 1.1, "screening": 0.00572, "electrons": "22 σ, 20 π, 6 δ", "spin": 2, "S²": 2.08, "highest_filled_level_eV": -4.56, "dipole_D": 2.78, "next_configuration_eV": 0.98, "starts_tried": 18}, {"distance_Å": 1.2, "screening": 0.00283, "electrons": "22 σ, 20 π, 6 δ", "spin": 2, "S²": 2.08, "highest_filled_level_eV": -5.15, "dipole_D": 3.34, "next_configuration_eV": 0.98, "starts_tried": 18}, {"distance_Å": 1.3, "screening": 0.000857, "electrons": "22 σ, 20 π, 6 δ", "spin": 2, "S²": 2.12, "highest_filled_level_eV": -5.17, "dipole_D": 3.66, "starts_tried": 18}, {"distance_Å": 1.4, "screening": -0.000489, "electrons": "22 σ, 20 π, 6 δ", "spin": 2, "S²": 2.21, "highest_filled_level_eV": -5.06, "dipole_D": 3.81, "starts_tried": 18}, {"distance_Å": 1.5, "screening": -0.00139, "electrons": "22 σ, 20 π, 6 δ", "spin": 2, "S²": 2.35, "highest_filled_level_eV": -5.01, "dipole_D": 3.83, "next_configuration_eV": 0.93, "starts_tried": 21}]}, "convergence_with_the_basis": [{"distance_Å": 0.25, "r²SCAN_eV": {"double_zeta": 2726.4, "triple_zeta": 2720.4, "quadruple_zeta": 2719.4}, "triple_over_quadruple_in_%": 0.0}, {"distance_Å": 0.6, "r²SCAN_eV": {"double_zeta": 268.2, "triple_zeta": 266.2, "quadruple_zeta": 265.8}, "triple_over_quadruple_in_%": 0.2}, {"distance_Å": 1.0, "r²SCAN_eV": {"double_zeta": 31.3, "triple_zeta": 30.52, "quadruple_zeta": 30.39}, "triple_over_quadruple_in_%": 0.4}, {"distance_Å": 1.3, "r²SCAN_eV": {"double_zeta": 2.284, "triple_zeta": 2.041, "quadruple_zeta": 2.015}, "triple_over_quadruple_in_%": 1.3}], "against_VASP": {"about": "How close VASP's PAW files can come. These are other runs than those above: r²SCAN without spin and with Fermi smearing of 0.3 eV, for the pair and its atoms, so that both codes treat spin and occupations alike. The values are free energies. VASP had its PBE-made files, a cubic box of 11 Å and the stated cutoff. Its error is against PySCF with all electrons, and includes those of its frozen cores, its overlapping spheres, its cutoff and its box, and that of PySCF's basis. The box's reached 3.5% in tests with Cs, at 3 eV. VASP's error is given as a percentage only where the all-electron repulsion is over 3 eV. A null is a run that didn't converge or finish, as VASP's may not where its spheres overlap far.", "values": [{"distance_Å": 0.7, "all_electrons_eV": 154.1, "VASP_eV": {"B and Tc at 400 eV": 84.16, "B and Tc_pv at 400 eV": 155.2, "B_h_GW and Tc_sv_GW at 900 eV": 133.0}, "error_in_%": {"B and Tc at 400 eV": -45.4, "B and Tc_pv at 400 eV": 0.7, "B_h_GW and Tc_sv_GW at 900 eV": -13.7}}, {"distance_Å": 0.8, "all_electrons_eV": 89.21, "VASP_eV": {"B and Tc at 400 eV": 55.47, "B and Tc_pv at 400 eV": 95.49, "B_h_GW and Tc_sv_GW at 900 eV": 81.78}, "error_in_%": {"B and Tc at 400 eV": -37.8, "B and Tc_pv at 400 eV": 7.0, "B_h_GW and Tc_sv_GW at 900 eV": -8.3}}, {"distance_Å": 0.9, "all_electrons_eV": 51.2, "VASP_eV": {"B and Tc at 400 eV": 35.04, "B and Tc_pv at 400 eV": 56.58, "B_h_GW and Tc_sv_GW at 900 eV": 48.55}, "error_in_%": {"B and Tc at 400 eV": -31.6, "B and Tc_pv at 400 eV": 10.5, "B_h_GW and Tc_sv_GW at 900 eV": -5.2}}, {"distance_Å": 1.0, "all_electrons_eV": 28.29, "VASP_eV": {"B and Tc at 400 eV": 20.68, "B and Tc_pv at 400 eV": 31.74, "B_h_GW and Tc_sv_GW at 900 eV": 27.38}, "error_in_%": {"B and Tc at 400 eV": -26.9, "B and Tc_pv at 400 eV": 12.2, "B_h_GW and Tc_sv_GW at 900 eV": -3.2}}, {"distance_Å": 1.1, "all_electrons_eV": 13.98, "VASP_eV": {"B and Tc at 400 eV": 10.84, "B and Tc_pv at 400 eV": 16.23, "B_h_GW and Tc_sv_GW at 900 eV": 13.79}, "error_in_%": {"B and Tc at 400 eV": -22.5, "B and Tc_pv at 400 eV": 16.1, "B_h_GW and Tc_sv_GW at 900 eV": -1.4}}, {"distance_Å": 1.2, "all_electrons_eV": 5.226, "VASP_eV": {"B and Tc at 400 eV": 4.258, "B and Tc_pv at 400 eV": 6.679, "B_h_GW and Tc_sv_GW at 900 eV": 5.218}, "error_in_%": {"B and Tc at 400 eV": -18.5, "B and Tc_pv at 400 eV": 27.8, "B_h_GW and Tc_sv_GW at 900 eV": -0.1}}, {"distance_Å": 1.3, "all_electrons_eV": 0.001, "VASP_eV": {"B and Tc at 400 eV": -0.106, "B and Tc_pv at 400 eV": 0.845, "B_h_GW and Tc_sv_GW at 900 eV": 0.005}}, {"distance_Å": 1.4, "all_electrons_eV": -3.064, "VASP_eV": {"B and Tc at 400 eV": -2.937, "B and Tc_pv at 400 eV": -2.639, "B_h_GW and Tc_sv_GW at 900 eV": -3.065}}, {"distance_Å": 1.5, "all_electrons_eV": -4.774, "VASP_eV": {"B and Tc at 400 eV": -4.634, "B and Tc_pv at 400 eV": -4.59, "B_h_GW and Tc_sv_GW at 900 eV": -4.774}}, {"distance_Å": 1.6, "all_electrons_eV": -5.619, "VASP_eV": {"B and Tc at 400 eV": -5.506, "B and Tc_pv at 400 eV": -5.547, "B_h_GW and Tc_sv_GW at 900 eV": -5.613}}, {"distance_Å": 1.8, "all_electrons_eV": -5.845, "VASP_eV": {"B and Tc at 400 eV": -5.772, "B and Tc_pv at 400 eV": -5.828, "B_h_GW and Tc_sv_GW at 900 eV": -5.831}}]}, "notes_on_the_results": {"doubts": ["r²SCAN's lowest free Tc atom has a hybrid of s and dz², where Hartree–Fock's and CCSD(T)'s is d⁵s². So their curves end in unlike atoms, and r²SCAN's last few eV are less sure, as are the formulas' errors against them."]}, "run_times": ["a free atom's levels in PySCF, in r²SCAN and then Hartree–Fock, to choose its frozen core, 2 runs (1 atoms): 2 to 6 s each on 16 vCPUs (AMD EPYC).", "all-electron runs of a free atom in PySCF: a search of its configurations in r²SCAN, and then LDA, PBE0, ωB97M-V, Hartree–Fock, MP2 and CCSD(T), 2 runs (1 atoms): 6 to 303 s each on 16 vCPUs (AMD EPYC).", "all-electron runs of the pair at each distance in PySCF: a search of its configurations in r²SCAN, and then LDA, PBE0, ωB97M-V, Hartree–Fock, MP2 and CCSD(T) (2 atoms): 1,981 s on 32 vCPUs (AMD EPYC).", "a search of the pair's configurations, in all-electron Hartree–Fock in PySCF (2 atoms): 480 s on 16 vCPUs (AMD EPYC).", "all-electron runs of a free atom in PySCF, from each high-spin filling of its s and d orbitals: r²SCAN, LDA, PBE0, ωB97M-V, Hartree–Fock, MP2 and CCSD(T) (1 atoms): 911 s on 16 vCPUs (AMD EPYC).", "all-electron runs of the pair in PySCF, in each method, from its free atoms' Hartree–Fock orbitals (2 atoms): 591 s on 16 vCPUs (AMD EPYC).", "all-electron r²SCAN single points without spin in PySCF, of the pair and its atoms (2 atoms): 60 s on 16 vCPUs (AMD EPYC)."]}